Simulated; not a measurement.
{"formula": "PdPtBi4", "space_group": "P2_1/c", "property": "Bader charges", "method": {"name": "r²SCAN+rVV10, with Bader's analysis of the density", "program": "our DFT code", "known_error": "In our tests on over 100 crystals, our DFT code's and VASP's mean charges of an element differed by 0.01 e in the median, and by about 0.3 e at most, in perchlorates, where our DFT code's match a calculation with all the electrons."}, "notes": ["Sites are numbered by element in the order of the structure's list, and are given only where an element's atoms differ by 0.05 e or more.", "A Bader charge is not an oxidation state: in a salt it's usually smaller, and in an alloy it also counts how the atoms share the space.", "Our own script averages the atoms' charges, and gives any maximum of the density on a bond between two like atoms of a non-metal or metalloid to those atoms.", "Electrons between the atoms, as in an electride, count as an atom's unless the density has a maximum there.", "The values leave out spin–orbit coupling."], "structure": {"cell": {"a": 6.739, "b": 6.737, "c": 6.735, "beta": 90.58}, "sites": [["Pd", "2a", 0, 0, 0], ["Pt", "2d", 0.5, 0, 0.5], ["Bi", "4e", 0.1301, 0.1315, 0.3717], ["Bi", "4e", 0.3696, 0.6289, 0.3686]], "relaxed_in": "r²SCAN+rVV10", "starting_structure": "a calculated one from the Alexandria database"}, "values": {"mean_charges_e": {"Pd": -0.52, "Pt": -0.86, "Bi": 0.34}, "charges_of_unlike_sites_e": {"Bi1": 0.32, "Bi2": 0.37}, "mean_basin_volumes_Å3": {"Pd": 20.9, "Pt": 24.0, "Bi": 27.0}}, "ground_state": {"method": "r²SCAN+rVV10", "program": "our DFT code", "energy_above_hull_meV_per_atom": 15, "magnetic_order": "none"}, "run_times": {"this_property": ["Our DFT code, r²SCAN+rVV10 single point with Bader charges (12 atoms, 288 k-points): 27 s on 16 vCPUs (AMD EPYC)."]}}